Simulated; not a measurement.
{"formula": "PrWN3", "space_group": "R3c", "property": "refractive index and optical absorption", "method": {"name": "r²SCAN by independent particles, moved to HSE06's gap, without excitons, local fields, phonons or spin–orbit coupling", "program": "our DFT code", "known_error": "We have no test with 4f electrons held in the core, and in our tests on 54 other crystals with direct gaps over 1.2 eV, it missed the refractive index measured below the gap by 3% on average."}, "notes": ["If p, d or f levels of W form a band edge, spin–orbit coupling mixes them, which can brighten a weak or forbidden transition, though not one that parity forbids. The 4f electrons of Pr are held in the core, so every transition from or to them is missing, and the real crystal can absorb light below these onsets.", "The onsets share the error of HSE06's gap. In our tests on six semiconductors with 4f electrons in the core, HSE06's gap was narrower than the measured one, mostly an edge of absorption, by 0.35 eV on average and by up to 0.6.", "Coordinates of k are in the reciprocal axes of the conventional cell.", "The remaining notes are on the crystal's structure and ground state.", "Pr is calculated as trivalent, with its 4f electrons held in the core, so their moment and levels are left out. Its PAW file is pslibrary's, regenerated with an added f projector that was set by agreement with VASP.", "The gap in r²SCAN is typically 20 to 30% too narrow, by our tests.", "With spin–orbit coupling a gap in r²SCAN is usually too narrow, so it needn't be nearer the real one than the gap without.", "The ground state's values with spin–orbit coupling are our DFT code's without it, plus the changes that VASP finds in r²SCAN, since our DFT code can't add it with our PAW files that hold 4f electrons in the core."], "caution": "Some of these results are doubtful; see the notes after them.", "structure": {"cell": {"a": 5.666, "c": 13.835}, "sites": [["Pr", "6a", 0, 0, 0], ["W", "6a", 0, 0, 0.2477], ["N", "18b", 0.0004, 0.4436, 0.0184]], "relaxed_in": "r²SCAN", "starting_structure": "a calculated one, made by putting other elements into a structure from the Materials Project or the Crystallography Open Database and relaxing it with the learned potential PET-OMat"}, "values": {"refractive_index_at_long_wavelengths": 3.26, "electronic_permittivity": 10.6, "refractive_index_at_589_nm": 3.73, "refractive_index_at_589_nm_by_polarisation": {"across c": 3.9, "along c": 3.35}, "birefringence_at_long_wavelengths": 0.383, "birefringence_at_589_nm": 0.551, "abbe_number": null, "onset_of_direct_absorption_at_1_per_μm_eV": 2.39, "onset_above_band_gap_eV": 0.22, "onset_of_direct_absorption_at_10_per_μm_eV": 2.77, "direct_absorption_at_589_nm_per_μm": 0, "efficiency_of_an_ideal_solar_cell_0.5_μm_thick_by_direct_absorption_percent": 12.9}, "ground_state": {"method": "r²SCAN", "program": "our DFT code", "energy_above_hull_meV_per_atom": 0, "magnetic_order_without_4f_moments": "none"}, "notes_on_the_results": {"notes": ["Every transition is moved up by 0.57 eV, which makes the least direct gap 2.38 eV, as in HSE06. The band gap in HSE06 is 2.17 eV, and without phonons nothing is absorbed between the two.", "The transition across r²SCAN's least direct gap, at a point near k = (0.1, 0.1, 0.01), is weak: its Kane energy 2|p|²/m is 0.17 eV, as a mean over polarisations (0.26 across c and 0.01 along c). The first transition at that point whose mean Kane energy is 1 eV or more lies 0.75 eV higher.", "The polarisations' onsets lie close together: their spread, from where one reaches 1 per μm to where all do, is 0.07 eV.", "Up to 9 eV, the mean ε₂, smoothed by 0.1 eV, has a peak of 16 at 3.3 eV.", "The mean index rises by 0.5906 from 656 to 486 nm, for an Abbe number of 4.6, which doesn't count, since the crystal absorbs at or near those wavelengths.", "Sunlight (AM1.5G) offers 11.2 mA/cm² above the band gap of 2.17 eV, of which a film 500 nm thick on a mirror, with no reflection at its front, absorbs 7.5 by direct transitions. With only the radiative loss of a perfect absorber with that gap, a film's efficiency would be 12.9%.", "Spin–orbit coupling, which is left out, narrows the least direct gap by an estimated 0.15 eV, and may move the onsets by as much.", "The remaining notes are on the crystal's structure and ground state.", "Learned potentials relaxed some other structures of this formula and put them higher, and DFT didn't calculate them, so one may still be lower.", "The ground state's band edges weren't searched for again with spin–orbit coupling, so its gap with that may be too wide."]}, "run_times": {"this_property": ["Our DFT code, HSE06 single point with band energies (10 atoms, 4×4×4 k-mesh, bands at 4 k-points): 24 s on 16 vCPUs (AMD EPYC).", "Our DFT code, r²SCAN single point with independent-particle optics (10 atoms, 5×5×5 k-mesh, 89 bands, k·p interpolation between the k-points): 63 s on 4 vCPUs (Intel Xeon).", "Our DFT code, r²SCAN single point with independent-particle optics (10 atoms, 5×5×5 k-mesh, 1 k-point for the optics, 35 empty bands): 23 s on 4 vCPUs (Intel Xeon).", "Together these used 12 vCPU-minutes."]}}